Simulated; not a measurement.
{"formula": "In2Te3", "space_group": "C2/m", "property": "spin–orbit splittings at the band edges", "method": {"name": "r²SCAN with spin–orbit coupling", "program": "dft", "known_error": "In our tests on 11 semiconductors with no atom heavier than tellurium, r²SCAN's split-off energies were typically 5% under the measured ones (in Carrier and Wei, arXiv:cond-mat/0403409), while its gaps are usually too narrow, and its spin splittings have had only one test against measurement (Sakano et al., arXiv:1205.3005)."}, "notes": ["The bands, and so the gap, were made self-consistent with spin–orbit coupling, with no atom moved.", "The crystal has an inversion, which with time reversal keeps every level twofold, so no band's spins are split.", "Coordinates of k are in the reciprocal axes of the conventional cell.", "The remaining notes are on the crystal's structure and ground state.", "Without spin–orbit coupling, a narrow gap in r²SCAN+rVV10 of a compound of Sb, Te, Hg or Tl can be too wide as well as too narrow."], "caution": "The crystal's structure or ground state is in some doubt; see the notes after the results.", "structure": {"cell": {"a": 15.112, "b": 4.231, "c": 11.282, "beta": 98.32}, "sites": [["In", "4i", 0.1606, 0, 0.4167], ["In", "4i", 0.3292, 0, 0.9351], ["Te", "4i", 0.1372, 0, 0.8976], ["Te", "4i", 0.3464, 0, 0.3999], ["Te", "4i", 0.4236, 0, 0.745]], "relaxed_in": "r²SCAN+rVV10", "starting_structure": "a calculated one from the Open Quantum Materials Database"}, "values": {"r²SCAN_gap_without_the_coupling_eV": 0.98, "r²SCAN_gap_with_the_coupling_eV": 0.89, "valence_top_at": "near k = (0, 0.12, 0)", "conduction_bottom_at": "near k = (0.33, 0, 0.02)", "valence_spin_splitting_meV": 0, "valence_spin_splitting_coefficient_α_eV_Å": 0, "conduction_spin_splitting_meV": 0, "conduction_spin_splitting_coefficient_α_eV_Å": 0}, "measured": ["Measured on In2Te3 (sphalerite, high-temperature, F-43m): band gap 1.0 eV (298 K, approximate).", "Measured on In2Te3 (α, F-43m): band gap 1.1 eV (298 K).", "Measured on In2Te3 (α, F-43m): band gap 1.2 eV (0 K)."], "ground_state": {"method": "r²SCAN+rVV10", "program": "dft", "energy_above_hull_meV_per_atom": 49, "magnetic_order": "none"}, "notes_on_the_results": {"notes": ["Without the coupling, neither edge is a threefold level that lies clear of the other bands, so no split-off energy is given.", "The remaining notes are on the crystal's structure and ground state.", "The crystal lies 49 meV per atom above another structure of this formula, one from our own calculations in space group Cc."]}, "run_times": {"this_property": ["r²SCAN single point, 2 runs (10 atoms): 8 s (36 k-points) and 20 s (120 k-points) on 4 vCPUs (AMD EPYC).", "r²SCAN single point with band energies, 2 runs (10 atoms, 36 k-points): 8 s (bands at 63 k-points) and 9 s (bands at 54 k-points) on 16 vCPUs (AMD EPYC).", "r²SCAN single point with band energies (10 atoms, 36 k-points, bands at 37 k-points): 19 s on 4 vCPUs (AMD EPYC).", "r²SCAN+SOC single point with band energies (10 atoms, 36 k-points, with a search for the band edges over many further k-points): 19 s on 16 vCPUs (AMD EPYC).", "Together these used 13 vCPU-minutes."]}}